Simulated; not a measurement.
{"step": "CoH(PF3)2* → Co(PF3)2* + H*", "face": "CoSi₂(111)", "about": "Part of a network of reactions for the thermal atomic layer deposition of CoSi2 on itself. The slab was cut from the crystal at rev-vdW-DF2's lattice (a = 5.349 Å), and is 10.7 Å thick, with its lowest 50% of atoms held and Si outermost. In rev-vdW-DF2 it had the lowest surface energy of 18 endings of 9 low-index faces that aren't polar, each in its smallest cell, at chemical potentials midway between those of the film's equilibria with its two neighbouring solids. In rev-vdW-DF2's tests of this slab with Cl, CO and an adatom, a finer k-mesh than the energies' moved an energy of adsorption by up to 0.02 eV (1.6%), a wider cell (where the site was the same) by 0.01 eV (1.2%), and more held layers by 0.09 eV (7.5%), where the percentages are of those energies' mean size.", "method": "Plane-wave PAW DFT in our DFT code. rev-vdW-DF2 made the structures and vibrations, from starts that learned potentials proposed, and r²SCAN+rVV10, optB88-vdW and RPBE are single points on those structures. optB88-vdW is close kin to rev-vdW-DF2, so their agreement shows little, and RPBE has no dispersion, so it binds large fragments too weakly. A star marks what is adsorbed. Each fragment is alone in its cell on a clean face, where a film that grows is crowded and rough. Energies are electronic, with no zero-point energy unless they say so. The slab is Co36Si72, with its lowest 54 atoms held, in a cell of 1.12 nm² by 27.5 Å, with a dipole correction. Its k-mesh is 2×2 shifted for structures and 3×3 shifted for energies, which are extrapolated from a Gaussian smearing of 0.2 eV. Each energy had a search for lower electronic states. rev-vdW-DF2's also tested for a magnet, and the other methods have spin only where it found one. Wavenumbers are with the slab held still, so by the reduced mass the stretch of a bond to one of its atoms is too low, by up to about half where that atom is much the lighter. Reactants and products are each at their lowest found, and apart, from runs that aren't among those timed here. Atoms count as bonded within 1.22 times the sum of their covalent radii plus 0.1 Å, and hollows of different stacking aren't told apart.", "search": "The learned potential PET-MAD began 18 scans and 40 guesses with the bonds half made, and refined the lowest, which it also tried at 24 other places. Another learned potential climbed from 32 copies of the lowest tops. DFT tried 3 of the lowest paths, and a lower one may exist. Moves between sites and conformers are taken to be faster than the step. One calculator jumped between all these structures, which is the likely cause of any warning on its trajectory's energy.", "known_errors": ["Against 15 barriers of small molecules on Ru, Rh, Ir and NiAl, derived from measurements (three are those of functionals that match molecular beams, one of them RPBE), the mean absolute error was 0.41 eV (46% of the mean size) in rev-vdW-DF2, 0.50 (55%) in r²SCAN+rVV10, 0.35 (39%) in optB88-vdW and 0.16 (18%) in RPBE. On average rev-vdW-DF2 put the 7 from the gas 0.56 eV (77%) too low, the 5 splittings on the surface 0.29 eV (31%) too low and the 3 recombinations 0.28 eV (22%) too high. In rev-vdW-DF2, 29 differences between them of over 0.2 eV (0.87 on average) were 58% off, and 86% had the right sign. So rev-vdW-DF2 missed our pass mark (0.2 eV and 25%, with differences under 50% off and 85% right in sign). RPBE met it. Trends between faces are barely tested. No measured case had a halogen, a precursor or a large ligand, or was on Mo or a silicide.", "In all 26 whole reactions that were checked against tabulated enthalpies (of metal halides, carbonyls and RuO₄), all four methods put the way from the gaseous precursor to the film too far uphill, by a mean 1.6 to 1.9 eV a molecule (47% to 57% of the mean size). Their spread doesn't show this error, and how it's shared among the steps is unknown.", "A random 162 steps were searched again on PET-MAD alone, about three times as hard and from another seed. In rev-vdW-DF2 its top was over 0.1 eV lower (about 14% of a typical barrier) in 24, and that much higher in 11. Only 10 of the lower ones were converged saddles that lead to the products, and those were at most 0.5 eV lower.", "As a test of the program alone, VASP made r²SCAN+rVV10 single points on the same structures for 1099 steps of smaller fragments without spin. Its barriers differed from our DFT code's by a mean 0.004 eV (0.6% of their mean size), and by at most 0.03."], "outcome": "The top is a saddle that was converged on DFT's forces, with a negative curvature along its mode. DFT relaxations from its two sides gave the structures before and after it. Those could stop at 0.05 eV/Å, so either may be a shelf and no true minimum.", "top_above_the_reactants_eV": {"rev-vdW-DF2": 0.09, "r²SCAN+rVV10": 0.09, "optB88-vdW": 0.09, "RPBE": 0.08, "range": "0.01 eV, of values near zero (0.00 eV without RPBE)"}, "reaction_energy_eV": {"rev-vdW-DF2": -0.34, "r²SCAN+rVV10": -0.39, "optB88-vdW": -0.35, "RPBE": -0.37, "range": "0.05 eV, 14% of their mean size (0.05 eV without RPBE)", "signs": "agree"}, "rates": {"about": "By transition-state theory, at kT/h over the highest in free energy of the top and the two sides, with no tunnelling, diffusion or count of equivalent paths. Where two fragments meet, a constant is per site, and is to be multiplied by both coverages. The adsorbate's atoms vibrate harmonically on a rigid slab, with imaginary modes and those under 50 cm⁻¹ raised to that, which understates the entropy of what is loosely bound.", "°C": [200, 300, 400], "forward": {"rev-vdW-DF2_zero_point_change_to_the_top_eV": -0.02, "rev-vdW-DF2_prefactor_over_the_top_at_300_°C_per_s": "7.7e+12", "log10_rate_constant_per_s": {"rev-vdW-DF2": [12.1, 12.3, 12.4], "r²SCAN+rVV10": [12.1, 12.3, 12.4], "optB88-vdW": [12.1, 12.3, 12.4], "RPBE": [12.2, 12.4, 12.5], "range": [0.1, 0.1, 0.1], "range_without_RPBE": [0.0, 0.0, 0.0]}}, "backward": {"rev-vdW-DF2_zero_point_change_to_the_top_eV": -0.05, "rev-vdW-DF2_prefactor_over_the_top_at_300_°C_per_s": "1.6e+13", "log10_rate_constant_per_s": {"rev-vdW-DF2": [9.1, 9.9, 10.4], "r²SCAN+rVV10": [8.6, 9.4, 10.0], "optB88-vdW": [9.0, 9.8, 10.3], "RPBE": [8.9, 9.7, 10.2], "range": [0.5, 0.5, 0.4], "range_without_RPBE": [0.5, 0.5, 0.4]}}}, "in_rev-vdW-DF2": {"apart": {"CoH(PF3)2*": "Co to 3 Co and 4 Si; H to 1 Co", "Co(PF3)2*": "Co to 2 Co and 4 Si", "H*": "H to 1 Co and 1 Si"}, "along_the_path": {"before": {"eV_against_the_top_on_the_structures_mesh": -0.09, "parting_Co1–H10_Å": 1.7, "bonded": "Co to 3 Co and 4 Si; H to 1 Co"}, "top": {"eV_against_the_top_on_the_structures_mesh": 0.0, "parting_Co1–H10_Å": 2.35, "bonded": "Co to 2 Co and 4 Si; H to 1 Co"}, "after": {"eV_against_the_top_on_the_structures_mesh": -0.3, "parting_Co1–H10_Å": 3.19, "bonded": "Co to 2 Co and 4 Si; H to 1 Co and 1 Si"}}, "at_the_top": {"bonds_to_the_slab_Å": {"Co1–Si(s)": [2.34, 2.58, 2.62, 2.62], "Co1–Co(s)": [2.69, 2.72], "H10–Co(s)": [1.56]}, "own_bonds_Å": {"Co1–P3": 2.08, "F2–P3": 1.58, "P3–F4": 1.58, "P3–F5": 1.58, "Co1–P7": 2.09, "F6–P7": 1.58, "P7–F8": 1.58, "P7–F9": 1.58}, "bader_charge_e": -0.34, "bader_charges_e": {"Co1": -0.01, "F2": -0.79, "P3": 2.35, "F4": -0.81, "F5": -0.79, "F6": -0.8, "P7": 2.33, "F8": -0.79, "F9": -0.81}, "work_function_eV": {"clean": 5.15, "with_it": 5.21}, "d_band_centre_of_the_bonded_atoms_when_clean_eV": -1.26, "largest_move_of_a_slab_atom_Å": 0.14, "wavenumbers_cm-1": "356i 27 39 46 51 63 94 109 120 137 183 193 216 249 286 321 345 359 365 378 410 489 501 782 802 818 819 833 845 1625", "structure_Å": "Co1 0.00 0.00 1.11; F2 1.30 -1.20 3.67; P3 1.44 -0.03 2.62; F4 3.01 -0.15 2.45; F5 1.45 1.19 3.62; F6 -1.74 -1.89 2.90; P7 -1.50 -0.38 2.52; F8 -1.24 0.16 3.99; F9 -3.02 0.07 2.47; H10 -0.60 2.26 0.91; Si(s) 0.00 0.18 -1.51; Co(s) 1.84 -0.90 -0.68; Co(s) -1.84 -0.88 -0.64; Si(s) -1.96 1.30 -0.05; Si(s) 0.01 -2.09 0.06; Si(s) 1.92 1.28 -0.04; Co(s) -0.02 2.32 -0.54"}}, "run_times": ["a search for a fragment's poses with the learned potential PET-MAD (118 atoms): 1,140 s on 16 vCPUs (AMD EPYC).", "a search for a step's saddles with the learned potential PET-MAD (118 atoms): 809 s on 16 vCPUs (AMD EPYC).", "rev-vdW-DF2 search for a saddle and its ends in our DFT code, with the learned potential PET-MAD choosing the steps, 2 runs (118 atoms): 524 to 1,224 s each on 16 vCPUs (AMD EPYC).", "rev-vdW-DF2 relaxation of a slab in our DFT code (108 atoms): 32 s on 16 vCPUs (AMD EPYC).", "rev-vdW-DF2 single point on a slab in our DFT code, with a search for lower electronic states, 3 runs (108 to 118 atoms): 19 to 278 s each on 16 vCPUs (AMD EPYC).", "r²SCAN+rVV10 single point on a slab in our DFT code, with a search for lower electronic states, 2 runs (108 to 118 atoms): 115 to 138 s each on 16 vCPUs (AMD EPYC).", "optB88-vdW single point on a slab in our DFT code, with a search for lower electronic states, 2 runs (108 to 118 atoms): 45 s each on 16 vCPUs (AMD EPYC).", "RPBE single point on a slab in our DFT code, with a search for lower electronic states, 2 runs (108 to 118 atoms): 34 to 62 s each on 16 vCPUs (AMD EPYC, Intel Xeon).", "searches for saddles and their ends with a learned potential, and not DFT (118 atoms): 31 s on one shared H100.", "rev-vdW-DF2 force constants of an adsorbate by finite differences in our DFT code, 2 runs (118 atoms): 517 to 572 s each on 16 vCPUs (AMD EPYC)."]}